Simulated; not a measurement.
{"formula": "NbFeAl", "space_group": "P-62m", "property": "Bader charges", "method": {"name": "r²SCAN, with Bader's analysis of the density", "program": "our DFT code", "known_error": "In our tests on over 100 crystals, our DFT code's and VASP's mean charges of an element differed by 0.01 e in the median, and by about 0.3 e at most, in perchlorates, where our DFT code's match a calculation with all the electrons."}, "notes": ["Sites are numbered by element in the order of the structure's list, and are given only where an element's atoms differ by 0.05 e or more.", "A Bader charge is not an oxidation state: in a salt it's usually smaller, and in an alloy it also counts how the atoms share the space.", "Our own script averages the atoms' charges, and gives any maximum of the density on a bond between two like atoms of a non-metal or metalloid to those atoms.", "Electrons between the atoms, as in an electride, count as an atom's unless the density has a maximum there.", "The remaining notes are on the crystal's structure and ground state.", "r²SCAN puts the magnetic metals Cr, Fe and Co too low in energy beside many of their compounds, so one that has been made can seem unstable, most of all where that element is among its competing phases.", "r²SCAN can give a metal moments that are too large, or that the real one lacks, and can choose the wrong order."], "caution": "The crystal's structure or ground state is in some doubt; see the notes after the results.", "structure": {"cell": {"a": 7.075, "c": 3.035}, "sites": [["Nb", "3f", 0.3816, 0, 0], ["Fe", "1a", 0, 0, 0], ["Fe", "2d", "1/3", "2/3", 0.5], ["Al", "3g", 0.72, 0, 0.5]], "relaxed_in": "r²SCAN", "starting_structure": "a calculated one from the Alexandria database"}, "values": {"mean_charges_e": {"Nb": 0.69, "Fe": -1.78, "Al": 1.09}, "charges_of_unlike_sites_e": {"Fe1": -2.38, "Fe2": -1.49}, "mean_basin_volumes_Å3": {"Nb": 15.5, "Fe": 19.0, "Al": 9.4}}, "ground_state": {"method": "r²SCAN", "program": "our DFT code", "energy_above_hull_meV_per_atom": 124, "magnetic_order": "antiferromagnetic", "kind_of_order_is_decided_in_this_method": false}, "notes_on_the_results": {"notes": ["The remaining notes are on the crystal's structure and ground state.", "Another structure of this formula, one from the Materials Project in space group Amm2, lies 121 meV per atom below the crystal.", "The magnetic order is undecided, since the lowest states are too close to rank with confidence.", "In its magnetic order, a distortion shifts atoms by up to 0.07 Å, which is averaged out in the structure that is given."]}, "run_times": {"this_property": ["Our DFT code, r²SCAN single point with Bader charges (18 atoms, 392 k-points, spin-polarised): 3.0 min on 16 vCPUs (Intel Xeon)."]}}